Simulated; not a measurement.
{"formula": "BaW2TeO9", "space_group": "P2_1", "property": "point defect", "of": {"defect": "Yb on Te's site"}, "method": {"name": "r²SCAN supercell at one k-point, searched from several starting structures in PBEsol, corrected for its size, and set against HSE06's band edges", "program": "VASP 6.6.1, with our DFT code for the band edges and the permittivity, and pydefect 0.10.1 for the correction", "known_error": "Levels of a 4f shell weren't checked against measurement, but in r²SCAN Eu's lay 1.1 and 2.9 eV nearer the valence band, in two crystals, than an empirical model of spectra puts them; formation energies were 0.5 eV off for Schottky and Frenkel pairs, nearly all in halides, and a like calculation of neutral oxygen vacancies was 0.8 eV off."}, "notes": ["Charges from +2 to −2 were calculated, in a supercell of 104 atoms whose images lie 11.6 Å apart. There, at one mean-value k-point, away from Γ, VASP relaxed 13 defect structures with PBEsol, and then, with r²SCAN, the best at each charge that the defect held. A relaxation stops, often at its first step in the second functional, once it is predicted to gain under 4 meV more in the first or 8 meV in the second, and that gain is counted. One that runs out of steps may have up to 50 meV left. The size correction (after Kumagai and Oba) uses a static permittivity of 13 to 23 by axis.", "The band edges are HSE06's, by our DFT code, 4.6 eV apart. Aligned by the mean electrostatic potential, HSE06's valence-band top lies 0.60 eV below r²SCAN's, and its conduction-band bottom 0.42 eV above r²SCAN's, whose gap is 3.59 eV with the supercell's settings. These values leave out spin–orbit coupling, which narrows the ground state's gap by 0.08 eV. Unless it is said below, a deep level stays put while those edges move, so its depth changes by that edge's shift.", "Only the nearest neighbours are listed, so longer bonds may be left out.", "The remaining notes are on the crystal's structure and ground state.", "A real form can lie above another if it is made at high pressure or temperature. DFT can also misrank two forms, as r²SCAN puts rutile above anatase, and hcp Co above bcc.", "In a wide-gap oxide of Ti, V, Nb, Ta, Mo or W, the gap in r²SCAN is typically 0 to 15% below the measured edge of absorption, by our tests."], "caution": "Some of these results are doubtful; see the notes after them.", "structure": {"cell": {"a": 5.518, "b": 7.471, "c": 8.914, "beta": 90.38}, "sites": [["Ba", "2a", 0.2339, 0, 0.4372], ["W", "2a", 0.2797, 0.5201, 0.2638], ["W", "2a", 0.2777, 0.6985, 0.8243], ["Te", "2a", 0.1231, 0.2588, 0.9134], ["O", "2a", 0.0117, 0.144, 0.7037], ["O", "2a", 0.0399, 0.4813, 0.8289], ["O", "2a", 0.0494, 0.3413, 0.1254], ["O", "2a", 0.2074, 0.6779, 0.0564], ["O", "2a", 0.2123, 0.7195, 0.6314], ["O", "2a", 0.2692, 0.3719, 0.416], ["O", "2a", 0.4668, 0.9047, 0.8562], ["O", "2a", 0.4826, 0.0463, 0.1712], ["O", "2a", 0.478, 0.6844, 0.3334]], "relaxed_in": "r²SCAN", "starting_structure": "a measured one from the Crystallography Open Database"}, "values": {"stable_charges": null, "transition_levels": null, "formation_energy_with_fermi_level_at_valence_band_top_eV": null, "formation_energy_with_fermi_level_in_mid_gap_eV": null}, "ground_state": {"method": "r²SCAN", "program": "our DFT code", "energy_above_hull_meV_per_atom": 8, "magnetic_order": "none"}, "notes_on_the_results": {"notes": ["The defect's levels aren't settled, since at a charge of +2, +1, 0, −1 and −2 a run didn't finish or didn't settle.", "The study goes on without counting those runs of the defect, so none of the numbers below is settled. That leaves no calculated state at a charge of +2, +1 and −2, though one there may be stable. It may lie far lower, so any formation energy below may be far too high, and any charge beyond those that were calculated is a guess. As the Fermi level rises through the gap, the defect's charge goes from 0 to −1. (0/−1) lies 0.18 eV above the valence-band top and 4.43 eV below the conduction-band bottom.", "At a charge of −1, with one unpaired electron and 88% of the atoms' spin on one Yb, it has 6 O at 2.16 to 2.46 Å, where Te had 4 O at 1.88 to 2.14 Å, and lies 0.5 Å off the site. At a charge of 0, it has 6 O at 2.17 to 2.48 Å, where Te had 4 O at 1.88 to 2.14 Å, and lies 0.6 Å off the site.", "Formation energy, not settled: 1.69 eV with the Fermi level in mid-gap (3.82 eV at the valence-band top and −0.61 eV at the conduction-band bottom), under the conditions of growth that favour the defect most, with chemical potentials, counted from the elements at 0 K, of −7.77 eV for Yb and −0.97 eV for Te, in equilibrium with O₂ gas at 1000 K and 1 bar, solid TeO₂ from the Materials Project and solid Yb₂Te₅O₁₃ from the Materials Project. Where the energy is below zero, the defect would form until it had moved the Fermi level.", "At a charge of 0 the defect can capture an electron from the conduction-band bottom, which frees 4.43 eV. Its luminescence isn't settled, since its levels aren't, so these numbers are only for information. The atoms then move, by 1.9 amu^½ Å in mass-weighted distance, and give 0.44 eV to phonons, so the emission peaks at 3.99 eV. Of that relaxation, 0.28 eV is the correction for the cell's size, mostly for the ions' polarisation beyond it. The motion and its forces are only those within the cell. By the forces that set off that motion, the phonons' mean energy is 49 meV, and so the Huang–Rhys factor is 8.9. That makes the band 0.35 eV wide at half its height in the cold, and 0.40 eV at 300 K. The two states' parabolas cross 9.1 eV up, which is the classical barrier to capture without light. Any error in HSE06's gap passes into these energies.", "At a charge of +2, +1, 0, −1 and −2 at least one starting structure didn't settle, or rearranged the whole cell, and is left out. Where Yb has a partly filled d or f shell, its levels are less sure, since r²SCAN misplaces such a shell. Spin–orbit coupling is left out, though it is strong in the f shell of Yb. (0/−1) lies inside r²SCAN's own valence band, and is in the gap only if it really stays put while that edge moves to HSE06's.", "The remaining notes are on the crystal's structure and ground state.", "The crystal lies 8 meV per atom above another structure of this formula, in space group Pnma."]}, "run_times": {"this_property": ["Our DFT code, HSE06 single point with band energies (26 atoms, 16 k-points, bands at 5 k-points): 3.2 min on 16 vCPUs (AMD EPYC).", "Our DFT code, r²SCAN single point with band energies (26 atoms, 48 k-points, bands at 4 k-points): 15 s on 16 vCPUs (AMD EPYC).", "Our DFT code, r²SCAN DFPT Γ-point phonons, permittivity and Born charges with their ground state (26 atoms, 24 k-points, further k-points of its own for the field's response): 88 s on 16 vCPUs (AMD EPYC).", "pydefect, finite-size charge corrections, 4 runs: 2 to 3 s each on 4 vCPUs (AMD EPYC), summing to 10 s.", "Its runs, timed or not, include those on the perfect crystal, and any on an element, but not those behind its hull of competing phases."]}}